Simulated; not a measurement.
{"formula": "Pb", "space_group": "Fm-3m", "property": "electron–phonon coupling and superconductivity", "method": {"name": "Harmonic phonons and their coupling to the electrons by linear response in PBEsol, with spin–orbit coupling, and then the isotropic Eliashberg equations, with an assumed μ* of 0.13, the conventional value (arXiv:cond-mat/9604124), which we take at the phonons' root mean square energy", "program": "dft", "known_error": "In our tests on 11 heavy superconductors it gave 0.4 to 3.4 times the measured transition temperatures, and typically 0.8 times."}, "notes": ["The mesh of phonons stands for a supercell 14 Å wide. The electrons' smearing of 0.4 eV, with which the phonons were calculated, can hide a weak charge-density wave. For the sums over the Fermi surface, the phonons and their coupling were interpolated onto a much denser mesh.", "Our own script gets the gap at 0 K, which is Δ and not 2Δ, from the isotropic transition by Mitrović's fit, the coherence length from that gap, and the penetration depth from λ and the plasma energy, as means over directions for a crystal without defects.", "It's in PBEsol since we don't run r²SCAN's linear response with spin–orbit coupling."], "caution": "Some of these results are doubtful; see the notes after them.", "values": {"electron_phonon_coupling_lambda": 1.57, "most_strongly_coupled_share_of_the_zone_that_gives_half_of_lambda_percent": 41, "superconducting_temperature_K": 6.5, "superconducting_temperature_at_other_mu_star_K": {"0.10": 7.3, "0.16": 5.8}, "superconducting_temperature_anisotropic_K": 6.6, "superconducting_temperature_by_mcmillans_formula_K": 6.1, "superconducting_temperature_by_allen_and_dynes_formula_K": 6.7, "superconducting_gap_meV": 1.2, "gap_spread_percent": 18, "london_penetration_depth_nm": 36, "coherence_length_nm": 86, "sommerfeld_coefficient_with_phonon_enhancement_mJ_per_K2_per_mol_of_formula_units": 3.2, "states_of_both_spins_at_fermi_level_per_eV_per_atom": 0.53, "plasma_energy_eV": 8.8, "root_mean_square_fermi_speed_1e6_m_per_s": 1.3, "coupling_weighted_logarithmic_mean_phonon_energy_meV": 4.8, "coupling_weighted_root_mean_square_phonon_energy_meV": 5.4, "lambda_times_mean_square_phonon_energy_meV2": 46, "phonon_energy_below_which_half_of_lambda_lies_meV": 4.6, "highest_phonon_energy_meV": 8.5}, "measured": ["The measured resistivity is 20.8 μΩ cm, at 293 K (quoted by Wikipedia).", "The measured electron–phonon coupling is 1.55, by tunnelling (quoted by Savrasov and Savrasov, arXiv:cond-mat/9604124, 1996).", "The measured superconducting critical temperature is about 7.2 K (quoted by Deemyad and Schilling, arXiv:cond-mat/0304598, 2003).", "The measured Sommerfeld coefficient is 2.98 mJ/K² per mole of formula units (quoted by Wikipedia).", "A measured resistivity includes scattering by defects, and in a magnet by spins.", "The coupling isn't measured directly. It is fitted to a tunnelling spectrum, or worked out from the critical temperature with an assumed Coulomb repulsion.", "A measured coefficient includes the enhancement of the electrons' mass by phonons and by spin fluctuations.", "Measured: Sommerfeld coefficient 3.13 mJ/(K²·mol of atoms) (specific heat).", "Measured: Sommerfeld coefficient 3.1 mJ/(K²·mol of atoms) (α, A1).", "Measured: electron–phonon coupling constant 1.55 (fcc).", "Measured: electron–phonon coupling constant 1.55 (inversion of superconducting tunnelling spectra).", "Measured: electron–phonon coupling constant 1.55 (approximate).", "Measured: plasma energy 7.36 eV (from a Drude fit to permittivity).", "Measured: plasma energy 7.36 eV (Drude fit by eye to infrared optical constants).", "Measured: superconducting temperature 7.19 K (fcc, bulk metal).", "Measured: superconducting temperature 7.19 K (bulk).", "Measured: superconducting temperature 7.193 K (fcc)."], "structure": {"cell": {"a": 4.996}, "sites": [["Pb", "4a", 0, 0, 0]], "relaxed_in": "r²SCAN", "starting_structure": "a measured one from the Crystallography Open Database"}, "ground_state": {"method": "r²SCAN", "program": "dft", "energy_above_hull_meV_per_atom": 0, "magnetic_order": "none"}, "notes_on_the_results": {"notes": ["The values aren't for the structure given, but for the one to which it relaxes again in PBEsol without spin–orbit coupling, where its volume is 3.6% smaller.", "The anisotropic transition temperature is from equations that let the gap vary over the Fermi surface, and follow the density of states away from the Fermi level. At a quarter of that temperature, the middle 90% of the states at the Fermi level have gaps of 1.12 to 1.34 meV, a spread of 18% of their mean.", "With an eighth of the points on the mesh for the Fermi surface, λ comes out 1% higher, and the transition within 0.1 K. The full mesh's density of states is within 3% of the converged one. The phonons' own mesh wasn't refined.", "Its λ is over 1.3, and one so large is often overstated. In our test, three compounds with one got about two to three times the λ that measurements give."]}, "run_times": {"this_property": ["PBEsol single point (1 atom, 7×7×7 k-mesh): 3 s on 4 vCPUs (Intel Xeon).", "PBEsol relaxation, 2 runs (1 atom): 12 s (19×19×19 k-mesh, 4 steps) and 19 s (14×14×14 k-mesh, 5 steps) on 4 vCPUs (Intel Xeon).", "PBEsol+SOC DFPT electron–phonon coupling with its ground state, Boltzmann resistivity and Eliashberg equations (1 atom, 12×12×12 k-mesh, 4×4×4 q-mesh, 34×34×34 fine k- and q-mesh): 4.0 min on 16 vCPUs (Intel Xeon).", "Together these used 67 vCPU-minutes."]}}